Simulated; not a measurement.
{"formula": "Cu5O2(SeO3)2Cl2", "space_group": "P2_1/c", "property": "altermagnetism and spin splitting", "method": {"name": "r²SCAN+U (U = 3 eV on Cu)", "program": "dft", "known_error": "Its classing of a given order agreed with a second analysis for all 137 antiferromagnets in our tests, and r²SCAN overstated the largest splitting by 40% in the one metal that we set against photoemission (Yang et al., arXiv:2405.12575)."}, "notes": ["The remaining notes are on the crystal's structure and ground state.", "In our tests on ten oxides and oxychlorides of divalent Cu, the gap in r²SCAN with a U missed measured ones by 0.4 eV on average, and was from 1.0 too narrow to 0.4 too wide.", "r²SCAN+U can choose the wrong magnetic order, or give one to a crystal that really has none."], "values": {"is_altermagnet": true, "largest_spin_moment_within_a_sphere_μB": 0.68, "wave_type": "d", "mean_splitting_in_the_top_1_eV_of_filled_states_eV": 0.022, "mean_splitting_in_the_bottom_1_eV_of_empty_states_eV": 0.008, "largest_splitting_in_those_filled_states_eV": 0.144, "is_clearly_below_other_sorts_of_order": true, "best_other_order_less_best_altermagnet_meV_per_magnetic_atom": 1.7}, "structure": {"cell": {"a": 5.446, "b": 8.126, "c": 11.108, "beta": 99.33}, "sites": [["Cu", "2a", 0, 0, 0], ["Cu", "4e", 0.4779, 0.0776, 0.8807], ["Cu", "4e", 0.4803, 0.2146, 0.6171], ["Se", "4e", 0.1356, 0.0892, 0.2857], ["Cl", "4e", 0.2807, 0.6543, 0.025], ["O", "4e", 0.0789, 0.5654, 0.3404], ["O", "4e", 0.2851, 0.2344, 0.7513], ["O", "4e", 0.3273, 0.1003, 0.027], ["O", "4e", 0.3499, 0.5597, 0.7607]], "relaxed_in": "r²SCAN+U (U = 3 eV on Cu)", "starting_structure": "a measured one from the Crystallography Open Database"}, "ground_state": {"method": "r²SCAN+U", "program": "dft", "energy_above_hull_meV_per_atom": 0, "magnetic_order": "antiferromagnetic"}, "notes_on_the_results": {"notes": ["In the calculated order, spins are parallel out to 2.96 Å, and opposed in all of the Cu1–Cu2 pairs at 3.00 Å and in half of the Cu2–Cu3 pairs at 3.13 Å. An element's sites are numbered as they come in the structure. The real crystal's pattern can be another.", "It is an altermagnet, of d-wave type. No translation or inversion takes one spin's atoms to the other's, but a twofold screw rotation does. So the two spins' bands are split, with a sign that changes across two surfaces through Γ. Of the orders that were searched, the best that isn't an altermagnet lies 1.7 meV per Cu higher. That compares the best order of each sort on the structure and k-points of the search's rougher runs, and so leaves out what each gains by relaxing. An order that alternates from cell to cell is no altermagnet. For each of the 7 distinct ways to double the cell, the one that is most like this order was also run, with no atom moved from this order's own relaxed structure. The lowest of those, which alternates across the (100) planes, lies 4.6 meV per Cu higher. The energy that is given for the best other order counts the lowest of the doubled cells too.", "The splittings leave out spin–orbit coupling, and are between each band and the same band of the other spin at its k-point. A mean splitting is over a mesh of 251 k-points that is skewed to keep off the planes where symmetry allows no splitting. The largest splitting found in the top 1 eV of the filled states is 0.14 eV, between −0.57 and −0.42 eV from the valence top, at a point near k = (0.44, 0.22, −0.22). Bands are paired in order of energy, which understates a splitting where they cross. Here k is in the reciprocal axes of the conventional cell."]}, "run_times": {"this_property": ["r²SCAN+U single point with band energies (34 atoms, 90 k-points, bands at 125 k-points, spin-polarised): 4.1 min on 16 vCPUs (Intel Xeon).", "r²SCAN+U single point, 8 runs (spin-polarised): from 69 s to 2.5 min (both of those: 68 atoms, 24 k-points) on 16 vCPUs, summing to 16 min.", "Together these used 5.3 vCPU-hours."]}}